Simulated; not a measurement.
{"formula": "Ba2HfSe2S2", "space_group": "I4/mmm", "property": "point defect", "of": {"defect": "S vacancy"}, "method": {"name": "r²SCAN+rVV10 supercell at one k-point, searched from several starting structures in PBEsol, corrected for its size, and set against HSE06's band edges", "program": "VASP 6.6.1, with our DFT code for the band edges and the permittivity, and pydefect 0.10.1 for the correction", "known_error": "Seven anion vacancies' levels were 0.6 eV from measured ones on average; formation energies were 0.5 eV off for Schottky and Frenkel pairs, nearly all in halides, and a like calculation of neutral oxygen vacancies was 0.8 eV off."}, "notes": ["Charges from +2 to 0 were calculated, in a supercell of 56 atoms whose images lie 9.9 Å apart. There, at one mean-value k-point, away from Γ, VASP relaxed six defect structures with PBEsol, and then, with r²SCAN+rVV10, the best at each charge that the defect held. A relaxation stops, often at its first step in the second functional, once it is predicted to gain under 4 meV more in the first or 8 meV in the second, and that gain is counted. One that runs out of steps may have up to 50 meV left. The size correction (after Kumagai and Oba) uses a static permittivity of 17 to 30 by axis.", "The remaining notes are on the crystal's structure and ground state.", "With spin–orbit coupling a gap in r²SCAN+rVV10 is usually too narrow, so it needn't be nearer the real one than the gap without."], "caution": "Some of these results are doubtful; see the notes after them.", "structure": {"cell": {"a": 4.939, "c": 16.352}, "sites": [["Ba", "4e", 0, 0, 0.3611], ["Hf", "2a", 0, 0, 0], ["Se", "4e", 0, 0, 0.1644], ["S", "4c", 0, 0.5, 0]], "relaxed_in": "r²SCAN+rVV10", "starting_structure": "a calculated one from the Alexandria database"}, "values": {"host_band_gap_eV": 1.41, "stable_charges": [2, 1, 0], "further_charges_may_be_stable": true, "transition_levels": [{"charges": "+2/+1", "above_valence_band_eV": 1.38, "below_conduction_band_eV": 0.02, "kind": "shallow donor"}, {"charges": "+1/0", "above_valence_band_eV": 1.4, "below_conduction_band_eV": 0.01, "kind": "shallow donor"}], "formation_energy_with_fermi_level_at_valence_band_top_eV": {"+2": -1.64, "+1": -0.26, "0": 1.14}, "formation_energy_with_fermi_level_in_mid_gap_eV": -0.24, "growth_for_these_energies": {"favours_the_defect": "most", "chemical_potentials_from_elements_at_0_K_eV": {"S": -2.47}, "in_equilibrium_with": ["solid BaSe from the Materials Project", "solid HfS from the Materials Project"]}, "opposite_growth": {"chemical_potentials_from_elements_at_0_K_eV": {"S": -0.25}, "in_equilibrium_with": ["solid BaHfS₃ from the Materials Project", "solid Ba₄HfS₆ (structure by analogy)", "solid BaSe₃ from the Materials Project"], "adds_to_formation_energy_eV": 2.22}}, "ground_state": {"method": "r²SCAN+rVV10", "program": "our DFT code", "energy_above_hull_meV_per_atom": 0, "magnetic_order": "none"}, "notes_on_the_results": {"notes": ["Aligned by the mean electrostatic potential, HSE06's valence-band top lies 0.30 eV below r²SCAN+rVV10's, and its conduction-band bottom 0.11 eV above r²SCAN+rVV10's, whose gap is 0.99 eV with the supercell's settings. These values leave out spin–orbit coupling, which narrows the ground state's gap by 0.11 eV. Unless it is said below, a deep level stays put while those edges move, so its depth changes by that edge's shift.", "The level (+2/+1) is shallow: no deeper state of its electron was found by a search that began in PBEsol, and a hydrogen-like model with a calculated band mass of 0.28 free-electron masses binds it by roughly 0.025 eV. The level (+1/0) is shallow: no deeper state of its electron was found by a search that began in PBEsol, and a hydrogen-like model with a calculated band mass of 0.28 free-electron masses binds it by under 0.01 eV.", "At a charge of +2, its 2 nearest Hf (at first 2.47 Å away) move about 0.1 Å outwards.", "No run was made at a negative charge, since the search stops where PBEsol shows no level of the defect's own for more electrons, so such a state isn't ruled out.", "With the Fermi level less than 0.82 eV above the valence-band top its energy is below zero, so it would form until it had pushed the Fermi level back.", "The remaining notes are on the crystal's structure and ground state.", "At its size, the gap in r²SCAN+rVV10 is typically 20 to 40% too narrow, by our tests, and can be under half the real one."]}, "run_times": {"this_property": ["Our DFT code, r²SCAN single point, 2 runs (7 atoms): 9 s (75 k-points) and 11 s (243 k-points) on 4 vCPUs (AMD EPYC).", "Our DFT code, r²SCAN single point with band energies, 2 runs (7 atoms, 147 k-points): 10 s (bands at 7 k-points) and 16 s (bands at 65 k-points) on 4 vCPUs (AMD EPYC).", "Our DFT code, HSE06 single point with band energies (7 atoms, 72 k-points, bands at 1 k-point): 33 s on 16 vCPUs (AMD EPYC).", "Our DFT code, r²SCAN single point with band energies (7 atoms, 147 k-points, bands at 4 k-points): 15 s on 4 vCPUs (Intel Xeon).", "Our DFT code, r²SCAN DFPT Γ-point phonons, permittivity and Born charges with their ground state (7 atoms, 147 k-points, further k-points of its own for the field's response): 24 s on 16 vCPUs (AMD EPYC).", "pydefect, finite-size charge corrections, 6 runs: 2 to 3 s each on 4 vCPUs, summing to 14 s.", "Its runs, timed or not, include those on the perfect crystal, and any on an element, but not those behind its hull of competing phases."]}}